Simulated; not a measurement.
{"material": "Pbam PbZrO₃(001), distorted by relaxation, on Fm-3m VN(100)", "what": "A dielectric film's permittivity, and the inverse capacitance of its ideal interface, calculated in r²SCAN+rVV10", "check_against_measurements": "The interface capacitance from this method failed its check against measurements, so it is only an ideal, abrupt interface's and shouldn't be taken for a real device's. On six measured capacitors it did worse than guessing, being about 60 m²/F too low for two of amorphous Al₂O₃, for which sapphire stood in, and from 7 too low to 9 too high for the others. The permittivities were far better than guessing, but also missed the bars that were set beforehand: the static one through a few crystals with soft modes, and the electronic one narrowly.", "cell": {"method": "Both lattices are from r²SCAN+rVV10 in VASP, and the electrode is strained to fit the film. This is the pair's smallest fit, whose faces needn't be those that would grow. The learned potential PET-MAD, with D3's dispersion, relaxed 30 placings and chose the endings and how the two lie. r²SCAN+rVV10 in our DFT code then relaxed the stack to 0.01 eV/Å, within any symmetry that it nearly had, and with the electrode's last 3 Å held where that potential left it. The DFT runs have no spin. It wasn't searched for unstable modes, and nothing tests whether the two would react.", "film": {"bulk_lattice_lengths_A": [5.88, 11.804, 8.193], "atoms": 120, "thickness_between_outer_atoms_A": 23.0, "plane_at_the_interface_before_relaxing": "4 Zr and 4 O"}, "electrode": {"bulk_lattice_lengths_A": [4.099, 4.099, 4.099], "atoms": 80, "thickness_between_outer_atoms_A": 8.2, "plane_at_the_interface_before_relaxing": "8 V and 8 N", "strain_in_the_plane": "+1.8% and +1.4%"}, "shortest_distance_across": "2.05 Å, from the electrode's V to the film's O"}, "warnings": ["Some of these results are doubtful; see the notes after them."], "definitions": "The permittivity is along the film's normal. For a film of thickness t, 1/C per area is t/(ε ε₀) plus this one interface's inverse capacitance, and a capacitor's other interface adds its own. t counts from where the film would begin if all its atoms had the density of its middle, and each Å by which that plane is moved into the film adds 11.29/ε m²/F. A negative value only means that the film acts thinner than t. The added oxide thickness is the same quantity in Å of SiO₂. The electrode's imperfect screening is included. A small part of that, the Fermi level's rise within its bands, was worked out from its levels outside the program. Here t counts from 0.87 Å above the electrode's highest atom. Our DFT code's own output counts t from the input's dielectric_boundary, midway between the two sides, and lacks that small part, so it prints another value.", "with_relaxed_ions": {"method": "r²SCAN+rVV10, on 5×2 k-points with 0.15 eV of Gaussian smearing. A charged sheet over the film draws in 3×10¹² holes per cm², and the values come from a straight line through the potential's change in the film. The ions relax in its field, at 0 K, with the film free along its normal and in shear but clamped in its plane. Constant forces cancel those that the first relaxation left. Electrons were tried first, with frozen ions, and gave no value.", "program": "Our DFT code (PAW, 500 eV)", "known_error": "The permittivity was a median of 4% from measurements at room temperature, on 39 crystals, but four of the five measured above 30 came out 18 to 110% too high. The inverse capacitance failed its check, and in trials on about 40 stacks a thicker film, a tighter relaxation or an electrode's finer k-mesh moved it by up to 0.8 m²/F, but for one that then fell into another structure.", "warnings": ["Some of these results are doubtful; see the notes after them."], "why_null": "The film is too thin or uneven for one permittivity, which varies by 34% in its middle.", "errors_from_the_lines_bend_and_any_leak_alone": {"permittivity": 30.0, "inverse_capacitance_m2_per_F": 0.6}, "static_permittivity": null, "inverse_interface_capacitance_m2_per_F": 0.2, "added_oxide_thickness_A": 0.1, "notes_on_the_results": {"warnings": ["The gate stack's results may be inaccurate because the permittivity varies by 33.7% near the middle of the film. Use a thicker film of one material.", "So high a permittivity rests on a soft mode, and is very sensitive to the lattice and the temperature."]}}, "with_frozen_ions": {"method": "r²SCAN+rVV10, on 5×2 k-points with 0.15 eV of Gaussian smearing. A charged sheet over the film draws in 3×10¹² holes per cm², and the values come from a straight line through the potential's change in the film. The ions are frozen. Electrons were tried first, with frozen ions, and gave no value.", "program": "Our DFT code (PAW, 500 eV)", "known_error": "The permittivity was 5% too high on average, against 36 measured crystals. This inverse capacitance wasn't compared with measurements. A k-mesh twice as fine moved it by up to 0.3 m²/F on ten electrodes. VASP repeated it within 0.5 on five of the six stacks that had a value in both codes.", "errors_from_the_lines_bend_and_any_leak_alone": {"permittivity": 0.04, "inverse_capacitance_m2_per_F": 0.2}, "electronic_permittivity": 5.73, "inverse_interface_capacitance_m2_per_F": 0.6, "added_oxide_thickness_A": 0.2}, "bulk_crystal": {"method": "The dielectric response of the film's bulk crystal in r²SCAN+rVV10, along the film's normal, at 0 K and in a fixed cell", "program": "our DFT code", "known_error": "Against measurements, the electronic value was 5% too high on average (41 crystals). The static one was a median of 5% off (43), but up to 60% too high where a mode is soft, and over three times too high in rutile.", "warnings": ["Some of these results are doubtful; see the notes after them."], "pressure_at_this_lattice_GPa": -0.1, "static_permittivity": 89.1, "electronic_permittivity": 5.72, "notes_on_the_results": {"warnings": ["The static dielectric tensor may be off by 0.3% because a polar mode is soft. Rerun with .accuracy('high') and without any SCF tolerance, then compare the two tensors."]}}, "structure": {"about": "As relaxed above. The first 120 atoms are the film's.", "cell_in_the_plane_A": [[5.88, 0.0], [0.0, 11.804]], "symbols": "Pb Pb Pb Pb O O O O O O O O Zr Zr Zr Zr O O O O Pb Pb Pb Pb O O O O O O O O Zr Zr Zr Zr O O O O Pb Pb Pb Pb O O O O O O O O Zr Zr Zr Zr O O O O Pb Pb Pb Pb O O O O O O O O Zr Zr Zr Zr O O O O Pb Pb Pb Pb O O O O O O O O Zr Zr Zr Zr O O O O Pb Pb Pb Pb O O O O O O O O Zr Zr Zr Zr O O O O V N V N V N V N V N V N V N V N V N V N V N V N V N V N V N V N V N V N V N V N V N V N V N V N V N V N V N V N V N V N V N V N V N V N V N V N V N V N V N V N", "positions_A": "0.82 1.46 39.12; 4.77 9.92 38.79; 3.76 4.18 39.12; 1.83 7.52 38.79; 1.22 9.72 38.83; 4.60 2.13 38.66; 4.16 7.72 38.83; 1.66 3.51 38.66; 0.29 0.19 37.23; 3.23 5.45 37.23; 0.28 5.99 37.01; 3.22 11.45 37.01; 4.49 7.15 36.88; 1.42 4.28 36.73; 4.37 1.35 36.73; 1.54 10.29 36.88; 5.47 9.05 36.74; 0.03 2.88 36.23; 2.97 2.75 36.23; 2.53 8.39 36.74; 1.25 1.44 34.72; 4.61 10.13 34.75; 4.19 4.20 34.72; 1.67 7.31 34.75; 1.16 10.37 34.81; 4.71 0.85 34.74; 4.10 7.07 34.81; 1.77 4.79 34.74; 0.09 2.77 33.05; 5.62 8.92 32.85; 2.68 8.52 32.85; 3.03 2.87 33.05; 1.42 4.31 32.71; 4.45 7.23 32.72; 1.51 10.21 32.72; 4.36 1.32 32.71; 0.05 5.84 32.54; 2.99 -0.21 32.54; 0.05 -0.10 32.33; 2.99 5.73 32.33; 1.17 1.31 30.58; 4.69 10.18 30.74; 4.11 4.33 30.58; 1.75 7.26 30.74; 1.31 9.83 30.65; 4.55 1.71 30.68; 4.26 7.61 30.65; 1.61 3.93 30.68; -0.03 -0.14 29.00; 2.91 5.78 29.00; -0.06 5.72 28.78; 2.88 -0.09 28.78; 4.44 7.24 28.61; 1.41 4.31 28.62; 4.35 1.33 28.63; 1.50 10.20 28.61; 5.71 8.83 28.31; 0.22 2.64 28.42; 3.16 3.00 28.42; 2.77 8.62 28.31; 1.21 1.37 26.57; 4.64 10.13 26.57; 4.15 4.27 26.57; 1.71 7.31 26.57; 1.15 10.60 26.57; 4.70 1.04 26.57; 4.09 6.84 26.57; 1.76 4.59 26.57; 0.22 2.64 24.71; 5.72 8.82 24.84; 2.78 8.62 24.84; 3.16 3.00 24.71; 1.40 4.31 24.52; 4.45 7.24 24.52; 1.50 10.19 24.52; 4.34 1.33 24.52; -0.05 5.73 24.36; 2.88 -0.09 24.36; -0.03 -0.14 24.13; 2.92 5.78 24.13; 1.17 1.30 22.56; 4.69 10.22 22.37; 4.11 4.33 22.56; 1.75 7.21 22.36; 1.32 9.83 22.48; 4.54 1.70 22.46; 4.27 7.62 22.48; 1.61 3.93 22.46; 0.07 -0.08 20.82; 3.01 5.72 20.81; 0.12 5.89 20.50; 3.05 11.56 20.50; 4.46 7.24 20.43; 1.43 4.26 20.42; 4.37 1.37 20.43; 1.52 10.19 20.43; 5.57 8.97 20.23; 0.10 2.76 20.07; 3.06 2.90 20.06; 2.64 8.48 20.25; 1.21 1.31 18.21; 4.63 10.23 18.32; 4.17 4.26 18.30; 1.70 7.16 18.29; 1.15 10.50 18.38; 4.71 0.92 18.38; 4.10 6.97 18.39; 1.78 4.73 18.39; 0.03 2.81 16.43; 5.80 8.81 16.28; 2.92 8.74 16.27; 3.02 2.92 16.42; 1.44 4.32 16.34; 4.43 7.25 16.34; 1.48 10.19 16.32; 4.37 1.33 16.34; 0.02 5.81 16.20; 2.89 -0.08 16.20; 0.04 -0.06 16.12; 2.90 5.84 16.11; 5.87 8.94 6.23; 1.47 7.46 6.00; 1.47 7.46 8.03; 5.88 8.94 8.12; 5.72 8.95 10.20; 1.47 7.54 10.06; 1.47 7.22 12.05; 0.09 8.90 12.13; 5.69 8.85 14.06; 1.44 7.37 14.11; 5.87 5.99 6.23; 1.47 4.51 6.00; 1.47 4.51 8.03; 5.88 5.99 8.12; 0.14 6.01 10.19; 1.46 4.49 10.15; 1.47 4.65 12.24; 5.77 5.94 12.12; 0.14 5.85 14.06; 1.49 4.31 14.20; 5.87 3.04 6.23; 1.47 1.56 6.00; 1.47 1.56 8.03; 5.88 3.03 8.12; 5.72 3.06 10.19; 1.47 1.63 10.06; 1.47 1.32 12.06; 0.12 2.98 12.12; 5.80 2.88 14.03; 1.49 1.48 14.12; 5.87 0.08 6.23; 1.47 10.42 6.00; 1.47 10.41 8.03; 5.88 0.08 8.12; 0.15 0.09 10.22; 1.47 10.39 10.14; 1.47 10.55 12.23; 5.77 0.04 12.14; 0.16 0.02 14.07; 1.44 10.23 14.19; 2.93 8.94 6.23; 4.41 7.46 6.00; 4.41 7.46 8.03; 2.94 8.94 8.12; 3.09 8.96 10.20; 4.40 7.44 10.15; 4.40 7.59 12.26; 2.82 8.89 12.13; 3.05 8.81 14.06; 4.40 7.27 14.20; 2.93 5.99 6.23; 4.41 4.51 6.00; 4.41 4.51 8.03; 2.94 5.99 8.12; 2.78 6.00 10.23; 4.40 4.60 10.06; 4.43 4.27 12.06; 3.04 5.94 12.14; 2.76 5.92 14.07; 4.45 4.37 14.11; 2.93 3.04 6.23; 4.41 1.56 6.00; 4.41 1.56 8.03; 2.94 3.03 8.12; 3.10 3.05 10.19; 4.41 1.54 10.15; 4.42 1.69 12.26; 2.85 3.00 12.13; 3.12 2.95 14.03; 4.40 1.39 14.22; 2.93 0.08 6.23; 4.41 10.42 6.00; 4.41 10.41 8.03; 2.94 0.08 8.12; 2.80 0.10 10.19; 4.42 10.50 10.05; 4.39 10.17 12.05; 3.04 0.05 12.12; 2.78 -0.03 14.06; 4.37 10.30 14.10"}, "notes_on_the_results": {"warnings": ["In the film's middle, bonds have changed by 0.05 Å rms and the spacing by +0.1%. So it is no longer quite the named crystal."]}, "run_times": ["structure search with the learned potential PET-MAD and D3 (200 atoms): 602 s on 16 vCPUs (AMD EPYC).", "r²SCAN+rVV10 relaxation of the stack in our DFT code (200 atoms): 1,190 s on 32 vCPUs (AMD EPYC).", "r²SCAN+rVV10 gating of the stack with frozen ions in our DFT code, 2 runs (200 atoms): 524 to 692 s each on 32 vCPUs (AMD EPYC).", "r²SCAN+rVV10 gating of the stack with relaxed ions in our DFT code (200 atoms): 3,788 s on 60 vCPUs (Intel Xeon).", "r²SCAN+rVV10 dielectric response of the bulk crystal in our DFT code (40 atoms): 310 s on 32 vCPUs (AMD EPYC)."]}